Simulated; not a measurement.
{"formula": "TlSn2Br5", "space_group": "I4/mcm", "property": "lattice thermal conductivity", "of": {"temperature_K": 300}, "method": {"name": "the phonons' Boltzmann equation by relaxation times, with three-phonon and isotope scattering, and wave-like tunnelling between branches, on forces from r²SCAN+rVV10", "program": "The DFT code and phono3py 4.13, with our own scripts for the force constants", "known_error": "In our tests near 300 K, some in PBEsol, crystals that were too anharmonic for this method or had imaginary modes came out at 0.3 to 4 times the measured value."}, "notes": ["The crystal is taken as perfectly ordered, and any mixing of its elements on one kind of site, as in a solid solution, would usually lower the conductivity, and greatly if their masses differ widely.", "Wavevectors q are in the reciprocal axes of the conventional cell.", "The vibrations are calculated without spin–orbit coupling, which can shift them with such heavy atoms.", "The remaining notes are on the crystal's structure and ground state.", "Without spin–orbit coupling, the gap in r²SCAN+rVV10 of a halide of Tl or Pb is typically about 10% too narrow."], "caution": "Some of these results are doubtful; see the notes after them.", "values": {"conductivity_W_per_m_K": null}, "structure": {"cell": {"a": 8.291, "c": 14.249}, "sites": [["Tl", "4a", 0, 0, 0.25], ["Sn", "8h", 0.1749, 0.6749, 0], ["Br", "4c", 0, 0, 0], ["Br", "16l", 0.1604, 0.6604, 0.3606]], "relaxed_in": "r²SCAN+rVV10", "starting_structure": "a calculated one from the Materials Project"}, "ground_state": {"method": "r²SCAN+rVV10", "program": "dft", "energy_above_hull_meV_per_atom": 0, "magnetic_order": "none"}, "notes_on_the_results": {"notes": ["The conductivity isn't settled, since the fitted force constants give imaginary phonons, among them one of 2i cm⁻¹ at q = (1/2, 1/2, 0) (in the Brillouin zone of I4/mcm), moving the atoms mostly perpendicular to c, with 88% of its kinetic energy on Sn, which may be the fit's error or a real instability.", "With the imaginary modes simply left out, phono3py gives 0.30 W/(m K) at 300 K, as a mean over directions, with principal values from 0.24 to 0.33. That is by relaxation times and tunnelling, and without four-phonon scattering. It may be far off, and counts as no value. In our test in DFT, five real crystals with modes of up to 110i cm⁻¹ came out at 0.3 to 1.9 times their measured conductivities.", "In its harmonic spectrum, by frozen waves, a mode at Γ or on the zone's boundary is too soft, beside the calculation's noise, to be sure of its frequency or that it's real."]}, "run_times": {"this_property": ["Drawing of randomly displaced supercells: 1 s on 4 vCPUs (AMD EPYC).", "r²SCAN+rVV10 single point, 68 runs: from 8 s (48 atoms, 4 k-points) to 25 s (80 atoms, 4 k-points) on 16 vCPUs (AMD EPYC), summing to 15 min.", "r²SCAN+rVV10 single point, 4 runs: from 15 s (48 atoms, 2 k-points) to 20 s (64 atoms, 1 k-point) on 4 vCPUs (AMD EPYC), summing to 72 s.", "r²SCAN DFPT permittivity and Born charges with their ground state (16 atoms, 32 k-points, further k-points of its own for the field's response): 27 s on 16 vCPUs (AMD EPYC).", "phono3py, harmonic phonons, after a fit of force constants to given forces (16 atoms, 490 q-points): 77 s on 16 vCPUs (AMD EPYC).", "phono3py, phonon Boltzmann transport by relaxation times with three-phonon scattering, after a fit of force constants to given forces (16 atoms, 490 q-points): 4.1 min on 16 vCPUs (AMD EPYC).", "Together these used 5.6 vCPU-hours."]}}